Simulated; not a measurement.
{"formula": "Cu2GeO4", "space_group": "I4_1/amd", "property": "phonon spectrum", "method": {"name": "harmonic phonons by finite displacements in r²SCAN", "program": "The DFT code for the forces and phonopy 4.13 for the dynamical matrices, with our own scripts for the force constants, their interpolation and the sums", "known_error": "In our tests of r²SCAN on magnetic insulators, mostly with a U, the highest optical frequency at Γ, without any longitudinal shift, was typically 1% from the measured one and at worst 35% (17 crystals), and the entropy, which lacks the spins' part, up to 22% too low (4). Those tests had phonopy's usual interpolation, and not this one, which hasn't been tested against measurement. It's least sure for the softest sound waves, which it can make too stiff or too soft, and so for the displacements, above all in layers, chains or molecules."}, "notes": ["The force constants are from frozen waves at 5 distinct wavevectors, on a superlattice that is at least 11 Å across.", "Its magnetic state has less symmetry than its space group, as has any distortion that comes with it, which can split modes, and where it makes two kinds of one named point, the softer is listed.", "The LO–TO splitting is from Born charges and ε∞ found by perturbation theory with PBEsol+U, on the crystal as relaxed in PBEsol+U, with a U of 7 eV on Cu, so the longitudinal modes and the highest frequency are less sure than the rest.", "The sums over the modes are given whether or not the crystal survives to each temperature, and leave out anharmonicity, thermal expansion and the spins' part.", "An instability between the calculated wavevectors could be missed, as could a weak one to a uniform strain.", "The Debye temperature is that of a Debye spectrum with the same mean frequency, and can lie far from the usual one, which rests on the sound waves.", "Wavevectors q are in the reciprocal axes of the conventional cell.", "The remaining notes are on the crystal's structure and ground state.", "r²SCAN can choose the wrong magnetic order, or give one to a crystal that really has none."], "caution": "The crystal's structure or ground state is in some doubt; see the notes after the results.", "structure": {"origin_choice": 2, "cell": {"a": 5.557, "c": 9.805}, "sites": [["Cu", "8c", 0, 0, 0], ["Ge", "4b", 0, 0.25, 0.375], ["O", "16h", 0, 0.0094, 0.73]], "relaxed_in": "r²SCAN", "starting_structure": "a calculated one from the Materials Project"}, "values": {"has_imaginary_modes": false, "highest_frequency_cm-1": 783, "optical_frequencies_at_gamma_cm-1": [112, 113, 136, 136, 146, 151, 161, 195, 210, 210, 217, 222, 222, 238, 241, 242, 243, 302, 347, 363, 363, 385, 391, 393, 399, 498, 505, 505, 537, 537, 554, 660, 660, 684, 684, 714, 750, 766, 783], "frequencies_at_zone_boundary_cm-1": {"q = (0, 0, 1)": [79, 79, 94, 94, 97, 99, 115, 115, 170, 172, 205, 206, 214, 214, 234, 234, 246, 247, 292, 296, 319, 321, 361, 362, 366, 367, 415, 418, 502, 502, 530, 531, 547, 547, 657, 657, 685, 685, 764, 765, 778, 778], "q = (1/2, 0, 1/2)": [81, 90, 93, 105, 106, 111, 125, 142, 157, 181, 192, 195, 210, 223, 229, 247, 254, 277, 286, 306, 310, 317, 319, 348, 368, 400, 407, 450, 452, 500, 532, 540, 547, 549, 666, 676, 693, 710, 719, 755, 776, 779], "q = (1/2, 1/2, 0)": [101, 102, 117, 119, 122, 122, 164, 167, 177, 179, 202, 203, 220, 220, 232, 233, 234, 238, 300, 302, 311, 313, 327, 328, 382, 385, 476, 477, 484, 485, 502, 505, 543, 546, 669, 682, 718, 726, 740, 742, 749, 753]}, "dispersion_cm-1": {"(ζ, 0, 0)": {"ζ = 0": [0, 0, 0, 112, 113, 136, 137, 146, 151, 161, 195, 210, 210, 217, 222, 222, 238, 241, 243, 247, 302, 347, 363, 367, 385, 391, 393, 399, 498, 505, 537, 537, 544, 554, 660, 661, 684, 714, 750, 766, 768, 783], "ζ = 1/2*": [83, 90, 93, 103, 104, 114, 124, 143, 156, 182, 191, 194, 218, 222, 223, 248, 259, 278, 280, 307, 309, 317, 318, 347, 368, 400, 408, 450, 453, 499, 531, 539, 547, 551, 666, 677, 693, 713, 715, 757, 776, 779], "ζ = 1": [79, 79, 94, 94, 97, 99, 115, 115, 170, 172, 205, 206, 214, 214, 234, 234, 246, 247, 292, 296, 319, 321, 361, 362, 366, 367, 415, 418, 502, 502, 530, 531, 547, 547, 657, 657, 685, 685, 764, 765, 778, 778]}, "(ζ, ζ, 0)": {"ζ = 0": [0, 0, 0, 112, 113, 136, 137, 146, 151, 161, 195, 210, 210, 217, 222, 222, 238, 241, 243, 248, 302, 347, 363, 367, 385, 391, 393, 399, 498, 505, 537, 537, 544, 554, 660, 661, 684, 714, 750, 766, 768, 783], "ζ = 1/4*": [60, 87, 99, 116, 123, 132, 137, 153, 162, 166, 181, 188, 212, 223, 228, 231, 235, 253, 263, 296, 325, 330, 335, 364, 366, 398, 410, 426, 487, 499, 532, 539, 541, 545, 665, 683, 687, 715, 739, 757, 759, 777], "ζ = 1/2": [101, 102, 117, 119, 122, 122, 164, 167, 177, 179, 202, 203, 220, 220, 232, 233, 234, 238, 300, 302, 311, 313, 327, 328, 382, 385, 476, 477, 484, 485, 502, 505, 543, 546, 669, 682, 718, 726, 740, 742, 749, 753]}, "(0, 0, ζ)": {"ζ = 0": [0, 0, 0, 112, 113, 136, 136, 146, 151, 177, 195, 210, 210, 217, 222, 222, 238, 241, 242, 302, 304, 347, 363, 363, 385, 393, 399, 425, 498, 505, 505, 537, 537, 554, 660, 660, 684, 684, 748, 766, 781, 783], "ζ = 1/2*": [46, 46, 53, 113, 113, 121, 121, 129, 163, 176, 198, 213, 217, 217, 222, 222, 245, 245, 260, 301, 304, 352, 362, 362, 363, 384, 407, 423, 503, 503, 509, 542, 542, 547, 659, 659, 684, 684, 754, 766, 778, 783], "ζ = 1": [79, 79, 94, 94, 97, 99, 115, 115, 170, 172, 205, 206, 214, 214, 234, 234, 246, 247, 292, 296, 319, 321, 361, 362, 366, 367, 415, 418, 502, 502, 530, 531, 547, 547, 657, 657, 685, 685, 764, 765, 778, 778]}}, "density_of_states": {"bin_width_cm-1": 40, "percent_of_modes": [0, 2, 10, 9, 7, 11, 6, 6, 6, 5, 3, 2, 5, 9, 0, 0, 4, 5, 5, 5]}, "mean_frequency_cm-1": 368, "mean_frequency_by_element_cm-1": {"Cu": 214, "Ge": 288, "O": 464}, "debye_temperature_of_the_mean_frequency_K": 705, "widest_gap_cm-1": 103, "branch_groups": [{"branches": 34, "range_cm-1": [0, 554], "kinetic_energy_percent": {"O": 50, "Cu": 35, "Ge": 15}}, {"branches": 8, "range_cm-1": [657, 783], "kinetic_energy_percent": {"O": 89}}], "zero_point_energy_meV_per_atom": 68.4, "vibrational_free_energy_meV_per_atom": {"50 K": 68, "100 K": 67, "200 K": 58, "298 K": 41, "600 K": -44, "1000 K": -213}, "vibrational_entropy_J_per_K_mol_atoms": {"50 K": 1.2, "100 K": 4.7, "200 K": 12.6, "298 K": 19.3, "600 K": 34.2, "1000 K": 46.3}, "isochoric_heat_capacity_J_per_K_mol_atoms": {"50 K": 2.8, "100 K": 7.9, "200 K": 14.9, "298 K": 18.8, "600 K": 23.0, "1000 K": 24.2}, "isochoric_specific_heat_at_298_K_J_per_g_K": 0.499, "mean_on_site_force_constant_N_per_m": {"Cu": 231, "Ge": 506, "O": 243}, "rms_displacement_along_one_axis_at_298_K_Å": {"Cu": 0.079, "Ge": 0.067, "O": 0.085}, "rms_displacement_along_one_axis_at_0_K_Å": {"Cu": 0.041, "Ge": 0.035, "O": 0.056}, "rms_displacement_by_axis_at_298_K_Å": {"Cu": {"c": 0.102, "perpendicular to c": 0.065}, "Ge": {"c": 0.081, "perpendicular to c": 0.059}, "O": {"c": 0.106, "perpendicular to c": 0.072}}}, "ground_state": {"method": "r²SCAN", "program": "dft", "energy_above_hull_meV_per_atom": 42, "magnetic_order": "antiferromagnetic"}, "notes_on_the_results": {"notes": ["For the interpolation, each force constant, apart from the dipoles' part, which is summed by Ewald's method, is shared among its pair's periodic images, with weights that fall as the seventh power of their distance, and the shares are then adjusted to meet Born and Huang's conditions of rotational invariance and zero stress. That leaves the modes at the superlattice's own wavevectors as they were calculated.", "The optical frequencies at Γ are without the shift of the longitudinal modes, which takes none above the highest.", "The zone's boundary is listed only where a wave doubles the cell. The softest mode there has 61% of its kinetic energy on Cu and 31% on O, and moves the atoms mostly perpendicular to c.", "The forces are those of its calculated antiferromagnetic order at 0 K.", "The dispersion's lines are in the reciprocal axes of the conventional cell, and run from Γ up to the wave that doubles the primitive cell. A point with * is interpolated, which is least sure for the lowest branches, and can make a real mode imaginary, or an imaginary one real. At ζ = 0 the longitudinal modes have their shift for that direction. The moments make some equivalent directions unlike. Each line is only one of those, and its indices don't say which.", "The remaining notes are on the crystal's structure and ground state.", "Without a U, the gap in r²SCAN of a compound with moments on an open d shell can be several times too narrow."]}, "run_times": {"this_property": ["r²SCAN single point, 98 runs (spin-polarised): from 25 s (28 atoms, 108 k-points) to 1.9 min (56 atoms, 54 k-points) on 16 vCPUs, summing to 1.8 h.", "PBEsol+U single point, 2 runs (28 atoms, 32 k-points, spin-polarised): 21 to 22 s each on 4 vCPUs (AMD EPYC).", "PBEsol+U single point (28 atoms, 128 k-points, spin-polarised): 28 s on 16 vCPUs (AMD EPYC).", "PBEsol+U search for the lowest filling of the orbitals (28 atoms, 8 k-points, spin-polarised, light settings): 36 s on 4 vCPUs (AMD EPYC).", "PBEsol+U relaxation (28 atoms, 32 k-points, spin-polarised, 6 steps): 22 s on 16 vCPUs (AMD EPYC).", "PBEsol+U single point with band energies, 3 runs (28 atoms, 128 k-points, spin-polarised): from 32 s (bands at 39 k-points) to 47 s (bands at 54 k-points) on 16 vCPUs (AMD EPYC), summing to 1.9 min.", "PBEsol+U DFPT permittivity and Born charges with their ground state (28 atoms, 60 k-points, 160-point k-mesh for the field's response in a reduced basis, spin-polarised): 8.6 min on 16 vCPUs (AMD EPYC).", "phonopy, phonon spectrum and thermal properties from given force constants (14 atoms): 9 s on 4 vCPUs (Intel Xeon).", "phonopy, phonon spectrum and thermal properties from given force constants (14 atoms): 18 s on 1 vCPU (Intel Xeon).", "phonopy, phonon density of states from given force constants (14 atoms): 7 s on 1 vCPU (Intel Xeon).", "phonopy, phonon dispersion from given force constants (14 atoms): 1 s on 1 vCPU (Intel Xeon).", "Together these used 32 vCPU-hours."]}}